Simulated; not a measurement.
{"formula": "Hf2N", "space_group": "P4_2/mnm", "property": "relaxed structure and formation energy", "method": {"name": "r²SCAN", "program": "dft", "known_error": "On compounds other than oxides and halides in our tests, it missed measured formation enthalpies by 0.06 eV per atom and volumes by 1.6% on average. Its competing phases and elements may have used any of our builds. Put on one zero, their energies agreed within 0.13 meV per atom in nine of ten, but about one magnetic run in fifty ended in another state."}, "notes": ["A learned potential took the relaxation's first steps, and DFT finished it. No distortion of lower symmetry was looked for, except any that an order of spins or orbitals brings, so the crystal may be unstable against one.", "The values with spin–orbit coupling rest on a further run, with no atom moved. All the others leave it out.", "The hull is built from a list of measured and predicted phases of these elements, in the same method. Most of those were relaxed by a learned potential and then loosely by DFT, which in a few left the potential's cell as it was.", "In our tests the cohesive energies of 22 transition metals missed by 0.4 eV per atom on average, and a compound carries its elements' errors in proportion.", "The states at the Fermi level are averaged over about 0.1 eV.", "The formation energy is relative to hcp Hf and N₂ molecules.", "The relaxed crystal is itself among the listed phases, one from the Materials Project."], "caution": "Some of these results are doubtful; see the notes after them.", "values": {"formation_energy_eV_per_atom": -1.348, "energy_above_hull_meV_per_atom": 13, "cohesive_energy_eV_per_atom": 7.19, "band_gap_eV": 0.0, "states_at_fermi_level_per_eV_per_atom": 0.4, "unenhanced_sommerfeld_coefficient_mJ_per_K2_per_mol_of_atoms": 0.95, "density_g_per_cm3": 13.37, "volume_Å3_per_atom": 15.36, "magnetic_order": "none", "formation_energy_with_spin_orbit_eV_per_atom": -1.349, "band_gap_with_spin_orbit_eV": 0.0, "states_at_fermi_level_with_spin_orbit_per_eV_per_atom": 0.41, "dimensions_of_bonding": 3, "is_polar": false, "nearest_neighbours_Å": {"Hf–N": 2.22}, "neighbours": {"Hf": "3 N (1 at 2.22 and 2 at 2.24 Å) and 11 Hf (1 at 3.08, 8 at 3.16 and 2 at 3.25 Å)", "N": "6 Hf (2 at 2.22 and 4 at 2.24 Å) [NHf₆ octahedron, angles 87 to 93°]"}, "lowest_mixture_of_other_formulas": [{"formula": "Hf3N2", "space_group": "R-3m", "share_of_atoms": 0.556, "formation_energy_eV_per_atom": -1.608, "structure_is_from": "the Materials Project"}, {"formula": "Hf3N", "space_group": "P6_322", "share_of_atoms": 0.444, "formation_energy_eV_per_atom": -1.051, "structure_is_from": "Alexandria"}], "energy_above_that_mixture_meV_per_atom": 13}, "structure": {"cell": {"a": 5.325, "c": 3.25}, "sites": [["Hf", "4f", 0.2953, 0.2953, 0], ["N", "2a", 0, 0, 0]], "relaxed_in": "r²SCAN", "before_relaxation": {"source": "a calculated one from the Materials Project", "space_group": "P4_2/mnm", "cell": {"a": 5.313, "c": 3.242}, "sites": [["Hf", "4f", 0.2955, 0.2955, 0], ["N", "2a", 0, 0, 0]]}}, "notes_on_the_results": {"notes": ["In a separate calculation of its elastic constants at 0 K, a strain lowered the structure's energy, so it came out mechanically unstable. These values are for it undistorted.", "Through its 3 N, Hf shares an edge with 1 Hf, and corners with 13 Hf (Hf–N–Hf 90 to 180°).", "Another structure of this formula, one from OQMD in space group Pnnm, lies 7 meV per atom below the crystal. That structure has a formation energy of −1.355 eV per atom and 15.3 Å³ per atom, and is listed with 6 atoms in its primitive cell. On its own mesh of k-points, that structure's gap is zero in r²SCAN.", "No lower state came from starting with parallel spins."]}, "run_times": {"relaxation_and_ground_state": ["r²SCAN single point, 5 runs (6 atoms): from 4 s (90 k-points, spin-polarised) to 18 s (980 k-points) on 4 vCPUs, summing to 49 s.", "r²SCAN relaxation (6 atoms, 400 k-points, 5 steps): 13 s on 4 vCPUs (Intel Xeon Platinum 8488C).", "r²SCAN single point with band energies (6 atoms, 504 k-points, bands at 229 k-points): 37 s on 4 vCPUs (AMD EPYC 7R13).", "r²SCAN single point with density of states (6 atoms, 250 k-points, 2,000-point k-mesh for the density of states): 8 s on 4 vCPUs (Intel Xeon 6975P-C).", "r²SCAN+SOC single point with density of states (6 atoms, 250 k-points, 2,000-point k-mesh for the density of states): 28 s on 4 vCPUs (AMD EPYC 9R45).", "Together these used 9.0 vCPU-minutes."]}}